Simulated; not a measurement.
{"formula": "C16H12F16I2N2", "space_group": "P-1", "property": "relaxed structure and formation energy", "method": {"name": "r²SCAN+rVV10", "program": "dft", "known_error": "On molecular and organic crystals with hydrogen in our tests, none with a Hubbard U, it put 14 formation energies 0.1 eV per atom below their measured enthalpies, and made volumes 5% too small, on average. Its competing phases and elements may have used any of our builds. Put on one zero, their energies agreed within 0.13 meV per atom in nine of ten, but about one magnetic run in fifty ended in another state."}, "notes": ["The values with spin–orbit coupling rest on a further run, with no atom moved. All the others leave it out.", "The hull is built from a list of measured and predicted phases of these elements, in the same method. Most of those were relaxed by a learned potential and then loosely by DFT, which in a few left the potential's cell as it was.", "The formation energy leaves out zero-point energy, which matters with so much hydrogen.", "The cohesive energy is relative to free atoms, and not to free molecules.", "An organic compound can lie far above the hull and still keep, since its bonds change only over high barriers.", "The groups are judged by their atoms' distances, and leave out bonds to metals.", "A label such as C1 counts that element's sites, in the structure's order.", "The formation energy is relative to graphite, H₂ molecules, N₂ molecules, solid I₂ and F₂ molecules.", "Our list of phases has no other structure of this formula, so none was compared.", "In a crystal of molecules, the gap in r²SCAN+rVV10 was typically 35 to 45% narrower than by G₀W₀ in our tests.", "With spin–orbit coupling a gap in r²SCAN+rVV10 is usually too narrow, so it needn't be nearer the real one than the gap without."], "caution": "Some of these results are doubtful; see the notes after them.", "structure": {"cell": {"a": 5.187, "b": 7.663, "c": 15.34, "alpha": 86.28, "beta": 78.48, "gamma": 67.93}, "sites": [["C", "2i", 0.042, 0.4159, 0.0305], ["C", "2i", 0.063, 0.8592, 0.8977], ["C", "2i", 0.1605, 0.6885, 0.9579], ["C", "2i", 0.2359, 0.4696, 0.2979], ["C", "2i", 0.2511, 0.9622, 0.8817], ["C", "2i", 0.3243, 0.2088, 0.4187], ["C", "2i", 0.4307, 0.3552, 0.3629], ["C", "2i", 0.4419, 0.9412, 0.5365], ["H", "2i", 0.0472, 0.4635, 0.0957], ["H", "2i", 0.1496, 0.0435, 0.0734], ["H", "2i", 0.0463, 0.8149, 0.8334], ["H", "2i", 0.1703, 0.7346, 0.0228], ["H", "2i", 0.2569, 0.3185, 0.0034], ["H", "2i", 0.3746, 0.5946, 0.9286], ["N", "2i", 0.4027, 0.0432, 0.8709], ["I", "2i", 0.3736, 0.6887, 0.2334], ["F", "2i", -0.031, 0.5431, 0.343], ["F", "2i", 0.2443, 0.3519, 0.2348], ["F", "2i", 0.1014, 0.3047, 0.481], ["F", "2i", 0.2396, 0.1164, 0.3655], ["F", "2i", 0.3099, 0.8534, 0.4985], ["F", "2i", 0.2546, 0.0583, 0.601], ["F", "2i", 0.3082, 0.7362, 0.6852], ["F", "2i", 0.5538, 0.5247, 0.5804]], "relaxed_in": "r²SCAN+rVV10", "before_relaxation": {"source": "a measured one from the Crystallography Open Database", "space_group": "P-1", "cell": {"a": 5.401, "b": 7.214, "c": 16.065, "alpha": 88.71, "beta": 87.85, "gamma": 72.45}, "sites": [["C", "2i", 0.0254, 0.4268, 0.0358], ["C", "2i", 0.0969, 0.8431, 0.8895], ["C", "2i", 0.1605, 0.6933, 0.9592], ["C", "2i", 0.2452, 0.48, 0.3027], ["C", "2i", 0.2695, 0.9646, 0.8859], ["C", "2i", 0.3435, 0.2128, 0.4185], ["C", "2i", 0.4469, 0.3453, 0.3591], ["C", "2i", 0.448, 0.9418, 0.5333], ["H", "2i", 0.021, 0.496, 0.084], ["H", "2i", 0.08, 0.079, 0.099], ["H", "2i", 0.111, 0.789, 0.844], ["H", "2i", 0.153, 0.757, 0.013], ["H", "2i", 0.193, 0.352, 0.03], ["H", "2i", 0.327, 0.612, 0.948], ["N", "2i", 0.4043, 0.0577, 0.8835], ["I", "2i", 0.3974, 0.6712, 0.2279], ["F", "2i", 0.0461, 0.5795, 0.348], ["F", "2i", 0.1609, 0.3696, 0.2528], ["F", "2i", 0.1799, 0.3262, 0.4734], ["F", "2i", 0.2117, 0.1219, 0.3755], ["F", "2i", 0.2961, 0.8554, 0.4973], ["F", "2i", 0.3038, 0.0649, 0.5883], ["F", "2i", 0.3639, 0.7651, 0.6883], ["F", "2i", 0.4528, 0.5459, 0.5963]]}}, "values": {"formation_energy_eV_per_atom": -0.761, "energy_above_hull_meV_per_atom": 309, "cohesive_energy_eV_per_atom": 4.47, "band_gap_eV": 4.57, "gap_is_direct": true, "least_direct_gap_eV": 4.57, "density_g_per_cm3": 2.37, "volume_Å3_per_atom": 11.54, "magnetic_order": "none", "formation_energy_with_spin_orbit_eV_per_atom": -0.761, "band_gap_with_spin_orbit_eV": 4.34, "least_direct_gap_with_spin_orbit_eV": 4.38, "covalent_groups_of_non_metals_per_formula_unit": {"C8H12N2": 1, "C8F16I2": 1}, "dimensions_of_bonding": 0, "is_polar": false, "nearest_neighbours_Å": {"C–H": 1.09, "C–N": 1.15, "C–F": 1.34, "C–I": 2.17}, "neighbours": {"C1, C2 and C3": "2 H at 1.09 to 1.10 Å (106 to 107° apart) and 2 C at 1.45 to 1.53 Å (C–C–C 110 to 113°)", "C4": "2 F at 1.34 and 1.35 Å (108° apart), 1 C at 1.55 Å and 1 I at 2.17 Å", "C5": "1 N at 1.15 Å and 1 C at 1.45 Å (N–C–C 178°)", "C6, C7 and C8": "2 F at 1.34 to 1.35 Å (109° apart) and 2 C at 1.55 to 1.57 Å", "H1, H2, H3, H4, H5 and H6": "1 C at 1.09 to 1.10 Å", "N": "1 C at 1.15 Å", "I": "1 C at 2.17 Å", "F1, F2, F3, F4, F5, F6, F7 and F8": "1 C at 1.34 to 1.35 Å"}, "lowest_mixture_of_other_formulas": [{"formula": "NH4(HF)3F", "space_group": "R3c", "share_of_atoms": 0.429, "formation_energy_eV_per_atom": -1.365, "structure_is_from": "the Materials Project"}, {"formula": "C", "share_of_atoms": 0.286}, {"formula": "CF4", "space_group": "C2/c", "share_of_atoms": 0.238, "formation_energy_eV_per_atom": -2.036, "structure_is_from": "the Materials Project"}, {"formula": "I2", "share_of_atoms": 0.042}, {"formula": "N2", "space_group": "P4_2/mnm", "share_of_atoms": 0.006, "formation_energy_eV_per_atom": -0.047, "structure_is_from": "the Materials Project"}], "energy_above_that_mixture_meV_per_atom": 309}, "measured": ["The calculation began from the structure of COD 7102708 (Metrangolo et al., Chemical communications (Cambridge, England), 2004, doi:10.1039/b402305f).", "Measured: volume 12.42 Å³/atom (200 K, diffraction)."], "notes_on_the_results": {"notes": ["DFT reaches this structure both by itself and after a learned potential has taken the relaxation's first steps. No distortion of lower symmetry was looked for, except any that an order of spins or orbitals brings, so the crystal may be unstable against one.", "The crystal's relaxation moved far from the starting structure.", "Its volume ends 7% smaller and its cell's b ends 6% longer than in the measured structure from which it began. The calculation leaves out thermal and zero-point expansion.", "The strongest bonds, judged by their lengths, form separate C₈I₂F₁₆ and C₈H₁₂N₂ groups, and the shortest contact between those is H–F at 2.39 Å. Between atoms other than H it is F–F at 2.71 Å.", "No moments survive from a start with parallel spins.", "The band gap is direct, at the zone-boundary point k = (0.5, 0.5, 0). Here k is in the reciprocal axes of the conventional cell."]}, "run_times": {"relaxation_and_ground_state": ["The learned potential PET-MAD, first guess at the structure, which DFT may not use (48 atoms): 20 s on 4 vCPUs (Intel Xeon).", "r²SCAN+rVV10 single point, 3 runs (48 atoms): from 7 s to 18 s (both of those: 18 k-points, spin-polarised) on 16 vCPUs, summing to 32 s.", "r²SCAN+rVV10 relaxation, 5 runs (48 atoms): from 5 s (18 k-points, 2 steps) to 81 s (80 k-points, 2 steps) on 16 vCPUs, summing to 2.7 min.", "r²SCAN+rVV10 single point with band energies, 2 runs (48 atoms, 18 k-points): 20 s (bands at 8 k-points) and 61 s (bands at 82 k-points) on 16 vCPUs (Intel Xeon).", "r²SCAN+rVV10+SOC single point with band energies, 2 runs (48 atoms, 12 k-points): 12 s (bands at 11 k-points) and 47 s (with a search for the band edges over many further k-points) on 16 vCPUs.", "Together these used 90 vCPU-minutes."]}}